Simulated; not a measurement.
{"formula": "Sc6AsS5", "space_group": "C2/m", "property": "vacancy", "of": {"defect": "Sc vacancy", "site": ["Sc", "8j", 0.2474, 0.3325, 0.747], "charge": 0}, "method": {"name": "r²SCAN supercell, relaxed in a fixed cell", "program": "dft", "known_error": "In 25 pure metals the vacancy's energy was 0.3 eV from the measured one on average and up to 1.1 eV off; no alloy or metallic compound was checked, and of magnetic compounds only two oxides, whose O vacancies were 0.3 and 0.9 eV too high."}, "notes": ["It is in a supercell of 48 atoms that repeats every 9.8 Å.", "In the compound the chemical potential of Sc is at most its element's, and wherever it is lower, the vacancy costs less by as much.", "An element's sites are numbered in the order in which the structure lists them."], "structure": {"cell": {"a": 6.437, "b": 11.146, "c": 6.441, "beta": 109.44}, "sites": [["Sc", "4i", 0.2518, 0, 0.7469], ["Sc", "8j", 0.2474, 0.3325, 0.747], ["As", "2a", 0, 0, 0], ["S", "2d", 0, 0.5, 0.5], ["S", "4g", 0, 0.333, 0], ["S", "4h", 0, 0.1662, 0.5]], "relaxed_in": "r²SCAN", "starting_structure": "a calculated one from the Alexandria database"}, "values": {"formation_energy_with_its_atom_put_in_its_element_eV": 1.24, "the_same_with_no_atom_moved_eV": 1.35, "element_as": "hcp Sc (space group P6_3/mmc, ferromagnetic in r²SCAN, unlike the real metal; the moments lower that metal by about 40 meV per Sc atom)", "change_of_net_moment_muB": 0.0}, "ground_state": {"method": "r²SCAN", "program": "dft", "energy_above_hull_meV_per_atom": 12, "magnetic_order": "none"}, "notes_on_the_results": {"notes": ["Of the sites that DFT relaxed, the cheapest is Sc2. The energy with no atom moved is rough, since it adds the gain by relaxing as found on the relaxation's coarser k-points.", "Relaxing moves the nearest atoms: 5 S by 0.04 Å outwards on average; 1 As by 0.08 Å inwards.", "The final run's finer k-points lowered the vacancy's energy by 0.08 eV, which is included. A learned potential (PET-OMat) gave DFT its first guesses, and found no other low minimum by pushing the atoms around this vacancy. Also relaxed: Sc1, 0.02 eV higher (its largest move is As's 0.08 Å)."]}, "run_times": {"this_property": ["The learned potential PET-OMat, relaxations of a supercell with a vacancy (47 atoms, 2 defect positions): 33 s on 16 vCPUs (AMD EPYC).", "r²SCAN relaxation in a fixed cell, 3 runs (24 k-points, 4 steps): from 31 s to 52 s (both of those: 47 atoms) on 16 vCPUs (AMD EPYC), summing to 2.0 min.", "r²SCAN single point, 9 runs: from 18 s (12 atoms, 720 k-points) to 2.7 min (47 atoms, 180 k-points) on 16 vCPUs (AMD EPYC), summing to 8.9 min.", "r²SCAN single point (12 atoms, 96 k-points): 14 s on 4 vCPUs (AMD EPYC).", "Together these used 3.1 vCPU-hours.", "Its runs, timed or not, include those on the perfect crystal, but not any shared ones behind its element's energy."]}}